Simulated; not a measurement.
{"formula": "FeNi3Al4", "space_group": "P4/mmm", "property": "plasma frequency and Fermi velocity", "method": {"name": "r²SCAN", "program": "The DFT code and BoltzTraP2 26.3.1", "known_error": "In our tests on 28 metals, its plasma frequencies missed the measured ones by 13% in the median and were mostly too high, most of all in the magnets Fe and FeSn, at 1.7 and 2.6 times the measured."}, "notes": ["BoltzTraP2 interpolated the bands from 1264 irreducible k-points. The sums over the Fermi surface are at 300 K, without spin–orbit coupling, averaged over magnetic domains. The plasma frequency is Drude's, unscreened. All electrons are taken to have one mean free path λ, which isn't calculated. Correlations that make electrons heavier are left out.", "These are the figures of the magnetic order that is given, and can change much with that order.", "The remaining notes are on the crystal's structure and ground state.", "r²SCAN puts the magnetic metals Cr, Fe and Co too low in energy beside many of their compounds, so one that has been made can seem unstable, most of all where that element is among its competing phases.", "r²SCAN can give a metal moments that are too large, or that the real one lacks, and can choose the wrong order."], "caution": "The crystal's structure or ground state is in some doubt; see the notes after the results.", "values": {"plasma_frequency_eV": 4.55, "rms_fermi_velocity_1e5_m_per_s": 4.85, "resistivity_times_mean_free_path_1e-16_ohm_m2": 12.2, "lowest_plasma_frequency_eV": 4.4, "highest_plasma_frequency_eV": 4.63, "resistivity_times_mean_free_path_along_best_axis_1e-16_ohm_m2": 11.8, "resistivity_times_mean_free_path_along_worst_axis_1e-16_ohm_m2": 13.1}, "structure": {"cell": {"a": 2.849, "c": 11.797}, "sites": [["Fe", "1a", 0, 0, 0], ["Ni", "1b", 0, 0, 0.5], ["Ni", "2g", 0, 0, 0.2559], ["Al", "2h", 0.5, 0.5, 0.1333], ["Al", "2h", 0.5, 0.5, 0.3782]], "relaxed_in": "r²SCAN", "starting_structure": "a calculated one from the Alexandria database"}, "ground_state": {"method": "r²SCAN", "program": "dft", "energy_above_hull_meV_per_atom": 26, "magnetic_order": "antiferromagnetic"}, "notes_on_the_results": {"notes": ["The plasma frequency is 4.63 eV in the ab plane and 4.40 along c, with a root mean square of 4.55. On their own k-mesh, these sums have 0.40 states per eV and atom at the Fermi level.", "The resistivity times λ is 11.8 × 10⁻¹⁶ Ω m² in the ab plane and 13.1 along c, with a harmonic mean of 12.2.", "The remaining notes are on the crystal's structure and ground state.", "In its magnetic order, a distortion strains the crystal by up to 1.7%, which is averaged out in the structure that is given."]}, "run_times": {"this_property": ["r²SCAN single point with band energies, 10 runs (16 atoms, 432 k-points, spin-polarised): from 24 s (bands at 84 k-points) to 43 s (bands at 320 k-points) on 16 vCPUs (AMD EPYC), summing to 5.2 min.", "BoltzTraP2, band interpolation and Boltzmann transport, 4 runs (16 atoms, 16 bands): from 7 s (199 irreducible k-points) to 16 s (1,264 irreducible k-points) on 4 vCPUs (AMD EPYC), summing to 40 s.", "Together these used 87 vCPU-minutes."]}}